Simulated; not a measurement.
{"formula": "YSn", "space_group": "Pnma", "property": "Mössbauer parameters", "of": {"nucleus": "119Sn"}, "method": {"name": "r²SCAN", "program": "dft", "known_error": "In our tests its isomer shifts missed 27 measured ones by 0.12 mm/s on average, and its splittings were typically a quarter off, and too large for tin(II)."}, "notes": ["The parameters are for atoms at rest. Velocities are for the γ ray of 23.87 keV. The splitting has the sign of eQVzz, for the excited level's tabulated quadrupole moment Q of −132 mb (Stone, IAEA, INDC(NDS)-0833, 2021).", "The isomer shift is against CaSnO₃ or SnO₂, from the density at the nucleus by a straight line that is fitted to the measured shifts of 27 sites. How well it ranks similar crystals hasn't been tested.", "Spin–orbit coupling is left out, which can move the gradients at and beside Sn. In our tests it moved some heavy elements' by next to nothing, and Bi's in Bi₂Se₃ by over half."], "values": {"sites": {"Sn": {"isomer_shift_mm_per_s": 1.87, "quadrupole_splitting_mm_per_s": 1.15, "Vzz_1e21_V_per_m2": -13.9, "asymmetry": 0.15, "Vzz_axis": "at 89° to its shortest bond (to Sn)"}}}, "structure": {"cell": {"a": 8.413, "b": 4.262, "c": 6.139}, "sites": [["Y", "4c", 0.1815, 0.25, 0.1243], ["Sn", "4c", 0.0451, 0.25, 0.6564]], "relaxed_in": "r²SCAN", "starting_structure": "a guess, made by putting other elements into a known structure and scaling its cell"}, "ground_state": {"method": "r²SCAN", "program": "dft", "energy_above_hull_meV_per_atom": 13, "magnetic_order": "none"}, "notes_on_the_results": {"notes": ["By Löwdin's projections, Sn's valence shell holds 1.35 s and 3.06 p electrons, of which the p orbital along the axis of Vzz holds 1.16 electrons, and the two across it 0.95 each on average. These counts move charge from anions to cations, so they compare only between sites with like neighbours, and to about 0.03 electron. In our tests such counts followed large changes of a gradient, but not always those of about 10%. In a few test crystals an s electron was worth about +3.6 mm/s of shift, and a p electron −0.4.", "The remaining notes are on the crystal's structure and ground state.", "The crystal lies 13 meV per atom above another structure of this formula, one built by analogy in space group Cmcm."]}, "run_times": {"this_property": ["r²SCAN single point with electric field gradients, 2 runs (8 atoms): 13 s (864 k-points) and 15 s (1,764 k-points) on 16 vCPUs (AMD EPYC).", "r²SCAN single point (8 atoms, 400 k-points): 28 s on 4 vCPUs (AMD EPYC).", "Together these used 9.3 vCPU-minutes."]}}